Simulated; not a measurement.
{"formula": "CaAu4Ga2Sn", "space_group": "R-3m", "property": "optical response and colour of a metal", "method": {"name": "r²SCAN", "program": "dft", "known_error": "In our tests on 21 metals, its reflectance near 633 nm missed the measured one by 4 percentage points in the median, but by 19 to 28 in copper, TiN and AuAl₂, and in an earlier test by 38 in VN."}, "notes": ["The spectrum is that of independent particles, without local fields or spin–orbit coupling. The free electrons' damping isn't calculated, but taken as 0.1 eV. The transitions between bands are smeared by 0.1 eV, and their lifetimes, which would smooth peaks and dips, are left out.", "A reflectance is a flat surface's at normal incidence, and the colour is that of its mirror reflection in daylight. They and ε are means over polarisations. The film is free-standing and has that mean ε, and the sunlight is AM1.5G. The sphere is far smaller than the wavelength, and a value for a range is a mean over photon energy.", "r²SCAN puts the filled d bands of Au too high, so any transitions from them begin too low, in a true metal by some tenths of an eV.", "The lowest plasmon is taken as the first energy at which ε₁ rises through zero with an ε₂ under 2, or under 5 if that zero is sharp. The strongest peak of energy loss can lie far higher. Over 8 eV ε₁ often grazes zero, so the plasmon can be many eV wide, and another zero could have counted. Its energy hasn't been tested against measurement."], "values": {"unscreened_plasma_energy_of_free_electrons_eV": 5.74, "least_unscreened_plasma_energy_over_polarisations_eV": 2.64, "polarisation_of_plasmon_and_onset": "across c", "lowest_plasmon_eV": 12.09, "interband_onset_eV": null, "reflectance_percent": {"450 nm": 78, "550 nm": 73, "633 nm": 75, "650 nm": 75}, "permittivity_at_633_nm": {"ε1": -21, "ε2": 25}, "interband_ε2": {"0.5 eV": 37, "0.75 eV": 33, "1 eV": 40, "1.25 eV": 61, "1.5 eV": 49, "2 eV": 24, "3 eV": 7.5, "5 eV": 4.3}, "plasmonic_quality_−ε1/ε2_at_633_nm": 0.81, "colour_CIELAB": {"L*": 89, "a*": 2, "b*": -2, "C*": 3}, "sunlight_absorbed_by_an_opaque_piece_percent": 26, "daylight_through_a_10_nm_film_percent": 18, "width_of_hyperbolic_range_eV": 0.09, "absorption_of_a_small_sphere_in_water_um2_per_um3": {"400 to 700 nm": 11, "700 to 1350 nm": 2.5}, "mean_interband_ε2_from_800_to_2500_nm": 45}, "structure": {"cell": {"a": 4.337, "c": 30.563}, "sites": [["Ca", "3a", 0, 0, 0], ["Au", "6c", 0, 0, 0.1187], ["Au", "6c", 0, 0, 0.3958], ["Ga", "6c", 0, 0, 0.2574], ["Sn", "3b", 0, 0, 0.5]], "relaxed_in": "r²SCAN", "starting_structure": "a calculated one from the Alexandria database"}, "ground_state": {"method": "r²SCAN", "program": "dft", "energy_above_hull_meV_per_atom": 84, "magnetic_order": "none"}, "notes_on_the_results": {"notes": ["The free electrons' plasma energy is 5.74 eV (6.8 across c and 2.6 along c). The plasmon is given for light polarised across c, where the crystal conducts best. With the transitions between bands, the lowest plasmon lies at 12.09 eV, where that polarisation's ε₁ rises through zero and ε₂, with the free electrons' part, is 1.1.", "Up to 8 eV, the mean ε₂ of the transitions between bands has local peaks of 60 at 1.3 eV and 4.7 at 5.4 eV. For light polarised across c, the ε₂ of the transitions between bands is already over 1 at 0.3 eV, the lowest energy that is looked at, so no onset is given. A clear window, in which it stays under 1 just above the plasmon, is looked for only where the plasmon lies under 5 eV.", "At 633 nm, by axis, ε is −29 + 22i across c and −3.2 + 31i along c. Depending on the polarisation, it reflects 81% across c and 62% along c, a contrast of 19 points.", "Between 0.5 and 5 eV, a small sphere of it in water absorbs with its most prominent peak at 4.04 eV, where its cross-section for each volume is 128 μm² per μm³ and ε is −3.6 + 3.4i. The sphere's plasmon needs ε₁ near −3.5 and a small ε₂.", "From 0.64 eV to 0.73 eV the crystal is hyperbolic: ε₁ is negative for one polarisation and positive for another, and in both larger in size than ε₂. The loss matters least at 0.68 eV, where ε is −63 + 54i across c and 27 + 23i along c. Its lower end is set by the positive ε₁, and just beyond it ε is 24 + 24i along c. Its upper end is set by the negative ε₁, and just beyond it ε is −49 + 50i across c."]}, "run_times": {"this_property": ["r²SCAN single point with independent-particle optics (8 atoms, 432 k-points, 118 bands, k·p interpolation between the k-points): 1.9 min on 4 vCPUs (Intel Xeon)."]}}